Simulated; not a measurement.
{"material": "amorphous Hf₀.₈La₀.₂O₁.₉ on Si₃Ge", "family": "amorphous insulators on silicon, germanium and other cubic channels", "design": {"channel": "Si3Ge", "host": "Hf", "guest": "La", "share": 0.2, "nitrogen": 0}, "what": "band alignment of amorphous Hf₀.₈La₀.₂O₁.₉ and Si₃Ge(001), as the mean of 10 stacks", "method": "A stack is periodic, with two abrupt interfaces on Si₃Ge(001), and has no native oxide, interlayer, hydrogen or fixed charge. The insulator has just enough extra anions to take the electrons of the faces' cut bonds. The channel is an unstrained, ordered cell of eight atoms, and not a random alloy. The insulator was melted and quenched between the faces by the learned potential PET-MAD, with every mass set to 25 u, under restraints that keep the channel whole, its back bonds free of anions, the anions apart and the film unpolarised. Then r²SCAN relaxed it for up to about eight steps at one k-point, with the channel's inner planes held, and lined up the two sides by the potentials at their atoms. The insulator's edges are medians over 6 cells of the glass alone, which PET-MAD quenched and r²SCAN relaxed. They are from PBE0 with 1/ε∞ of exact exchange, in one snapshot of PET-MAD's zero-point and 300 K vibrations. The channel's edges are HSE06's at r²SCAN's lattice, with the valence edge raised as spin–orbit coupling raises r²SCAN's. The code is our DFT code, but for the channel's lattice and spin–orbit shift and the glass's ε∞, which are VASP's. The optical permittivity is from r²SCAN in VASP.", "check_against_measurements": {"summary": "This method failed its check, against internal photoemission from one group on 12 channels and photoemission from seven groups on silicon. Between channels, a change in the insulator's conduction edge over the channel's valence edge was 0.68 eV off (root mean square), where 0.5 was allowed and predicting no change gives 0.70. A change of insulator was 0.69 eV off for electrons, against 0.64, and 0.87 for holes, against 0.92. Without silica, both were about twice as far off as predicting no change. Against internal photoemission, the conduction edges of insulators other than silica lay 0.5 eV too low on silicon, on average, and 0.5 eV too high on germanium. Barriers for holes were 0.7 eV too high on average, and Al₂O₃'s and HfO₂'s on silicon 0.9 to 2.3 eV too high. Nine of the alloy channels weren't compared, SiGe among them. The channel's gap, which the barrier for electrons subtracts, is unchecked, as are the density, the permittivity and the bonds.", "properties": {}}, "caveats": ["The potential feels no long-range field, and it sets where the ions near the interface end up, and so the interface's dipole. Melting eight pairs again in r²SCAN moved their mean barriers by up to 0.7 eV, and the standard errors leave that out.", "A stack has a gap if r²SCAN gives it over 0.3 eV at its one k-point. The others are averaged in, and the mean is unsound if they are the majority.", "By our own rule, a cell is partly crystallised if its cations' strongest Bragg peak is over half a perfect crystal's. Glassy ones have 0.15 to 0.4 of it, and some lie between.", "The hybrid's gaps of these glasses can miss those of real films by about 2 eV either way. Silica's is 9.9 eV against a measured 8.9 (Afanas'ev and Stesmans, 2000)."], "against_photoemission": "This very pair wasn't compared. In the check's HfO₂ on Si, the insulator's conduction edge over the channel's valence edge is 0.65 eV below the median of 3 series of measurements (whose values span 0.1 eV), and the barrier for holes is 1.12 eV above the median of 6 series of measurements (whose values span 0.6 eV). In the check's Hf₀.₉Si₀.₁O₂ on Si, the insulator's conduction edge over the channel's valence edge is 0.25 eV below one group's measured value, and the barrier for holes is 0.63 eV above one group's measured value. This design may miss by another amount.", "percent_of_stacks_with_a_gap": 90.0, "channel_gap_ev": 0.915, "values": {"electron_barrier_ev": 1.893, "hole_barrier_ev": 3.417, "insulator_gap_ev": 6.225, "density_g_cm3": 8.178, "optical_permittivity": 4.008}, "standard_errors_of_sampling": {"electron_barrier_ev": 0.134, "hole_barrier_ev": 0.11, "insulator_gap_ev": 0.122, "density_g_cm3": 0.062, "optical_permittivity": 0.033}, "standard_deviation_between_stacks_ev": 0.284, "with_the_glass_edges_from": {"r2scan": {"electron_barrier_ev": 1.283, "hole_barrier_ev": 2.382}, "hse06": {"electron_barrier_ev": 1.684, "hole_barrier_ev": 3.071}, "dielectric_dependent_pbe0_at_rest": {"electron_barrier_ev": 2.027, "hole_barrier_ev": 3.492}}, "partly_crystallised_but_counted_with_the_rest": {"stacks": "0 of 10", "cells_of_the_glass": "0 of 6"}, "definitions": "The barrier for holes is the channel's valence edge less the insulator's, and that for electrons is the insulator's conduction edge less the channel's. By our own rule, the glass's valence edge passes over one filled level for every 20 anions, which in oxides usually puts it 0.2 to 0.7 eV under the highest, and with nitrogen can put it further. Its conduction edge passes over up to as many empty levels that are spread over fewer than ten atoms.", "run_times": ["r²SCAN and HSE06 on the channel's crystal in our DFT code (8 atoms): 120 s on 16 vCPUs (Intel Xeon).", "melt, quench and vibrations of the glass with PET-MAD, 6 runs (87 atoms): 775 to 842 s each on 4 vCPUs (Intel Xeon).", "r²SCAN relaxation of the glass in our DFT code, 6 runs (87 atoms): 113 to 552 s each on 16 vCPUs (AMD EPYC, Intel Xeon).", "levels of the glass in our DFT code, once with HSE06 and twice with dielectric-dependent PBE0, 6 runs (87 atoms): 281 to 565 s each on 16 vCPUs (AMD EPYC).", "melt and quench of the insulator on the channel with PET-MAD, 10 runs (220 atoms): 665 to 1,392 s each on 16 vCPUs (AMD EPYC, Intel Xeon).", "r²SCAN relaxation of the stack in our DFT code, 10 runs (220 atoms): 301 to 466 s each on 16 vCPUs (AMD EPYC, Intel Xeon)."]}